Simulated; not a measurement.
{"material": "amorphous Si₃₇Ge₂₇Te₃₆", "nominal_atomic_percent": {"Ge": 27.0, "Si": 37.0, "Te": 36.0}, "how_its_cells_were_made": "A learned potential (a NEP) cooled 6 melts of about 100 atoms (starting temperature 1200 K) at 0.7 K/ps, under 0.3 GPa, and another, PET-MAD, annealed them. VASP, in r²SCAN+rVV10 without spin, then relaxed each glass's atoms and volume at 0 K. The melts were cooled under a load, which was chosen to bring six trial glasses near their measured densities. So fast a quench leaves more disorder than a real glass has, and the composition may really crystallise or unmix.", "cell": "Number 1 of 6. One cell's values scatter about the glass's.", "atoms_in_the_cell": {"Ge": 27, "Si": 37, "Te": 36}, "structure": {"method": "A learned potential's quench, last relaxed in r²SCAN+rVV10 by our DFT code.", "cubic_cell_side_angstrom": 14.11, "positions_angstrom": {"Ge": [[11.95, 10.08, 13.08], [8.51, 13.25, 9.47], [5.49, 11.51, 1.8], [10.37, 1.81, 0.74], [5.61, 8.27, 10.84], [6.47, 5.45, 6.25], [13.64, 12.11, 12.66], [11.9, 12.77, 7.78], [9.85, 5.42, 1.52], [12.97, 3.73, 13.44], [10.63, 6.46, 11.17], [3.04, 11.66, 2.16], [6.05, 12.49, 10.08], [9.03, 4.62, 11.97], [0.53, 11.69, 5.14], [2.25, 13.4, 5.47], [4.14, 4.86, 9.21], [13.73, 1.8, 6.63], [9.24, 2.97, 10.1], [4.52, 7.26, 0.03], [8.35, 0.15, 7.17], [10.59, 3.3, 8.08], [0.94, 5.48, 8.08], [4.86, 13.65, 8.29], [8.94, 2.63, 4.39], [10.2, 6.02, 5.18], [3.5, 10.2, 12.19]], "Si": [[11.61, 7.62, 4.17], [2.95, 13.86, 3.23], [6.97, 2.7, 9.28], [1.86, 1.06, 7.01], [2.04, 3.34, 3.96], [3.63, 4.53, 2.53], [11.0, 7.56, 1.89], [3.54, 2.76, 10.16], [6.04, 4.27, 2.7], [11.58, 13.74, 3.71], [12.24, 1.32, 2.18], [9.49, 9.29, 2.6], [9.99, 1.68, 6.36], [8.66, 1.33, 2.37], [6.42, 4.88, 8.6], [3.04, 4.76, 7.17], [10.55, 3.98, 13.79], [11.24, 5.44, 7.22], [6.31, 1.23, 7.49], [3.12, 2.76, 5.97], [5.29, 2.03, 5.57], [8.06, 7.02, 5.37], [12.51, 3.43, 3.19], [11.89, 0.33, 5.96], [10.39, 4.31, 3.58], [1.99, 1.65, 2.27], [13.43, 5.39, 6.33], [3.59, 6.99, 10.19], [7.48, 5.8, 1.65], [12.78, 2.61, 8.72], [13.99, 3.56, 4.97], [9.92, 0.75, 10.69], [9.25, 13.3, 3.25], [6.78, 3.61, 4.77], [4.44, 12.44, 11.97], [2.99, 0.75, 9.07], [14.09, 4.22, 9.92]], "Te": [[5.98, 10.14, 8.98], [8.05, 12.42, 5.29], [9.15, 11.48, 1.4], [10.52, 9.86, 4.92], [2.22, 13.4, 10.99], [12.97, 11.7, 3.11], [5.36, 0.36, 3.65], [7.57, 6.87, 9.56], [13.95, 7.5, 5.05], [6.92, 2.58, 1.01], [5.68, 2.12, 11.41], [4.0, 11.84, 6.61], [1.43, 3.02, 11.61], [3.1, 6.99, 2.19], [8.47, 9.0, 6.79], [10.19, 11.3, 9.1], [13.01, 8.24, 0.55], [2.61, 6.66, 12.52], [0.14, 0.64, 0.86], [13.69, 9.99, 11.06], [1.63, 10.88, 0.02], [2.17, 9.97, 4.05], [1.65, 7.87, 8.77], [6.6, 5.85, 13.39], [7.19, 8.06, 3.09], [11.44, 7.38, 8.81], [9.75, 14.05, 13.06], [12.44, 0.36, 9.97], [9.78, 8.75, 12.28], [13.19, 5.89, 11.79], [3.25, 3.0, 0.55], [5.56, 9.73, 13.86], [5.21, 13.55, 14.11], [4.16, 6.6, 5.82], [13.74, 4.96, 1.63], [13.71, 10.94, 7.48]]}}, "density": {"method": "The volume that VASP's r²SCAN+rVV10 gave after the learned potential's quench.", "known_error": "It was about 4% under the measured density in 32 chalcogenide glasses and films.", "g_per_cm3": 4.49}, "thermal_conductivity": {"method": "Calculated by the harmonic theory of Allen and Feldman, in r²SCAN+rVV10 without spin, by our plane-wave PAW DFT code. That relaxed the cell's atoms again at its volume, to 0.003 eV/Å, and found its force constants by perturbation theory, at 300 eV and Γ. They were interpolated to 4×4×4 wavevectors, with the long-ranged forces of the Born charges. A mode's diffusivity sums its couplings to the others by the heat flux, and we gave that sum's delta function a Gaussian's standard deviation of 0.51 meV, which is four spacings of the lower half of the modes. The modes have Bose–Einstein statistics, and the structure is frozen at every temperature. Anharmonicity, the long free paths of sound waves, any electrons' heat and a film's interfaces are left out.", "known_error": "It usually reads low, and it failed its check on changes. For about 35 chalcogenide glasses and films at room temperature, it gave a median of about 0.75 of the measured value, and 0.6 to 1.15 for eight in ten. Most bulk selenides read about 0.7, as did Ge₂Sb₂Te₅, the best-measured film, while one laboratory's films and two Te-rich glasses mostly read high. It followed the changes among bulk Ge–Ga–Se glasses, but among like tellurides it did worse than assuming none. Other temperatures are unchecked, and many such glasses soften or crystallise below 600 K.", "at_300_k_w_per_m_k": 0.167, "along_x_y_and_z_at_300_k_w_per_m_k": [0.196, 0.142, 0.163], "by_temperature_w_per_m_k": {"100 K": 0.144, "150 K": 0.156, "200 K": 0.162, "250 K": 0.165, "300 K": 0.167, "400 K": 0.169, "500 K": 0.17, "600 K": 0.171}}, "dielectric_response": {"method": "Perturbation theory in r²SCAN+rVV10 by our DFT code, on one shifted k-point, with the ions' part from the harmonic modes at Γ. One soft mode can dominate that part in a cell.", "known_error": "These weren't checked against measurements, and defect levels in a quenched cell's gap can inflate them. In 99 chalcogenide cells the electronic constant was a median 6% above that of a method in VASP, and the static one 9%. In this cell, the program warned that the k-points may be too few for this response.", "electronic_dielectric_constant": 14.2, "static_dielectric_constant": 18.8, "mean_born_charges_e": {"Ge": 0.71, "Si": 0.66, "Te": -1.21}}, "run_times": ["r²SCAN+rVV10 relaxation, perturbation theory with a field and Allen–Feldman sums in our DFT code (100 atoms): 705 s on 16 vCPUs (AMD EPYC)."]}